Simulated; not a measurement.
{"formula": "CsNa5Se3", "space_group": "Cmcm", "property": "relaxed structure and formation energy", "method": {"name": "r²SCAN+rVV10", "program": "dft"}, "notes": ["A learned potential took the relaxation's first steps, and DFT finished it. No distortion of lower symmetry was looked for, except any that an order of spins or orbitals brings, so the crystal may be unstable against one.", "The hull is built from a list of measured and predicted phases of these elements, in the same method. Most of those were relaxed by a learned potential and then loosely by DFT, which in a few left the potential's cell as it was.", "A label such as Na1 counts that element's sites, in the structure's order.", "The formation energy is relative to bcc Cs, bcc Na and trigonal Se.", "Our list of phases has no other structure of this formula, so none was compared.", "The gap in r²SCAN+rVV10 is typically 20 to 30% too narrow, by our tests."], "values": {"formation_energy_eV_per_atom": -1.244, "energy_above_hull_meV_per_atom": 38, "cohesive_energy_eV_per_atom": 2.86, "band_gap_eV": 2.55, "gap_is_direct": true, "least_direct_gap_eV": 2.55, "density_g_per_cm3": 3.26, "volume_Å3_per_atom": 27.42, "magnetic_order": "none", "dimensions_of_bonding": 3, "is_polar": false, "nearest_neighbours_Å": {"Na–Se": 2.83, "Cs–Se": 3.73}, "neighbours": {"Cs": "7 Se (4 at 3.73, 1 at 4.16 and 2 at 4.29 Å) and 12 Na (4 at 3.99, 2 at 4.30 and 6 at 4.36 Å) [2 more Se at 5.07 Å]", "Na1": "6 Se (4 at 3.09 and 2 at 3.70 Å) and 6 Na (4 at 3.09 and 2 at 3.13 Å) [NaSe₆ octahedron, uneven bonds, angles 82 to 98°]", "Na2": "4 Se (1 at 2.83 and 3 at 2.97 Å) [NaSe₄ tetrahedron, angles 104 to 127°]", "Na3": "4 Se (1 at 2.85, 2 at 2.87 and 1 at 2.90 Å) [NaSe₄, with angles of 90, 109, 110 and 118°]", "Se1": "8 Na (4 at 2.87, 2 at 2.97 and 2 at 3.70 Å) and 3 Cs (1 at 4.16 and 2 at 4.29 Å)", "Se2": "7 Na at 2.83 to 3.09 Å and 2 Cs at 3.73 Å"}, "shortest_distances_of_other_pairs_Å": {"Na–Na": 2.96}, "lowest_mixture_of_other_formulas": [{"formula": "Na2Se", "space_group": "Fm-3m", "share_of_atoms": 0.667, "formation_energy_eV_per_atom": -1.253, "structure_is_from": "the Materials Project"}, {"formula": "CsNaSe", "space_group": "P4/nmm", "share_of_atoms": 0.333, "formation_energy_eV_per_atom": -1.339, "structure_is_from": "the Materials Project"}], "energy_above_that_mixture_meV_per_atom": 38}, "structure": {"cell": {"a": 4.668, "b": 15.512, "c": 13.632}, "sites": [["Cs", "4c", 0, 0.1758, 0.25], ["Na", "4a", 0, 0, 0], ["Na", "8f", 0, 0.1934, 0.5647], ["Na", "8f", 0, 0.4582, 0.1413], ["Se", "4c", 0, 0.9076, 0.25], ["Se", "8f", 0, 0.3752, 0.545]], "relaxed_in": "r²SCAN+rVV10", "before_relaxation": {"source": "a calculated one from the Alexandria database", "space_group": "Cmcm", "cell": {"a": 4.749, "b": 15.766, "c": 13.922}, "sites": [["Cs", "4c", 0, 0.1672, 0.25], ["Na", "4a", 0, 0, 0], ["Na", "8f", 0, 0.1937, 0.5654], ["Na", "8f", 0, 0.4562, 0.1413], ["Se", "4c", 0, 0.9083, 0.25], ["Se", "8f", 0, 0.3757, 0.5446]]}}, "notes_on_the_results": {"notes": ["Through its 6 Se, Na1 shares faces with 6 Na, edges with 2 Na, and corners with 16 Na (Na–Se–Na 112 to 171°). Through its 4 Se, Na2 shares a face with 1 Na, edges with 4 Na, and corners with 14 Na (Na–Se–Na 104 to 171°). Through its 4 Se, Na3 shares faces with 2 Na, edges with 4 Na, and corners with 12 Na (Na–Se–Na 109 to 148°). That count leaves out Cs.", "The relaxed crystal is itself among the listed phases, one from Alexandria.", "No moments survive from a start with parallel spins.", "The band gap is direct, at Γ. The valence bands are as high at a point near k = (0.11, 0, 0.08), to within 0.01 eV. Here k is in the reciprocal axes of the conventional cell."], "on_the_method": {"known_error": "On compounds with a large volume per atom in our tests, it missed measured formation enthalpies by 0.06 eV per atom and volumes by 1.7% on average. Its competing phases and elements may have used any of our builds. Put on one zero, their energies agreed within 0.13 meV per atom in nine of ten, but about one magnetic run in fifty ended in another state."}}, "run_times": {"relaxation_and_ground_state": ["The learned potential PET-MAD, first guess at the structure, which DFT may not use (18 atoms): 9 s on 4 vCPUs (AMD EPYC).", "r²SCAN+rVV10 single point (18 atoms, 24 k-points, spin-polarised): 62 s on 4 vCPUs (Intel Xeon).", "r²SCAN+rVV10 single point (18 atoms, 96 k-points): 12 s on 16 vCPUs (Intel Xeon).", "r²SCAN+rVV10 relaxation (18 atoms, 24 k-points, 5 steps): 7 s on 16 vCPUs (AMD EPYC).", "r²SCAN+rVV10 single point with band energies, 2 runs (18 atoms, 24 k-points): 6 s (bands at 45 k-points) and 11 s (bands at 22 k-points) on 16 vCPUs.", "Together these used 14 vCPU-minutes."]}}